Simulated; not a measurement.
{"formula": "FeS2", "space_group": "Pnnm", "property": "point defect", "of": {"defect": "S vacancy"}, "method": {"name": "r²SCAN supercell at one k-point, searched from several starting structures in PBEsol, corrected for its size, and set against HSE06's band edges", "program": "VASP 6.6.1, with our DFT code for the band edges and the permittivity, and pydefect 0.10.1 for the correction", "known_error": "Seven anion vacancies' levels were 0.6 eV from measured ones on average; formation energies were 0.5 eV off for Schottky and Frenkel pairs, nearly all in halides, and a like calculation of neutral oxygen vacancies was 0.8 eV off."}, "notes": ["Charges from +2 to −4 were calculated, in a supercell of 60 atoms whose images lie 9.7 Å apart. There, at one mean-value k-point, away from Γ, VASP relaxed 24 defect structures with PBEsol, and then, with r²SCAN, the best at each charge that the defect held. A relaxation stops, often at its first step in the second functional, once it is predicted to gain under 4 meV more in the first or 8 meV in the second, and that gain is counted. One that runs out of steps may have up to 50 meV left. The size correction (after Kumagai and Oba) uses a static permittivity of 16 to 20 by axis.", "The remaining notes are on the crystal's structure and ground state.", "The gap in r²SCAN is typically 20 to 30% too narrow, by our tests."], "caution": "Some of these results are doubtful; see the notes after them.", "values": {"host_band_gap_eV": 2.24, "stable_charges": [1, 0, -1, -2, -3], "transition_levels": [{"charges": "+1/0", "above_valence_band_eV": 0.77, "below_conduction_band_eV": 1.46}, {"charges": "0/-1", "above_valence_band_eV": 1.23, "below_conduction_band_eV": 1.0}, {"charges": "-1/-2", "above_valence_band_eV": 1.52, "below_conduction_band_eV": 0.72}, {"charges": "-2/-3", "above_valence_band_eV": 1.95, "below_conduction_band_eV": 0.29}], "formation_energy_with_fermi_level_at_valence_band_top_eV": {"+1": 2.1, "0": 2.87, "-1": 4.11, "-2": 5.62, "-3": 7.58, "-4": 10.04}, "formation_energy_with_fermi_level_in_mid_gap_eV": 2.87, "growth_for_these_energies": {"favours_the_defect": "most", "chemical_potentials_from_elements_at_0_K_eV": {"S": -0.38}, "in_equilibrium_with": ["solid Fe₄S₅ from Alexandria"]}, "opposite_growth": {"chemical_potentials_from_elements_at_0_K_eV": {"S": 0.0}, "in_equilibrium_with": ["elemental S"], "adds_to_formation_energy_eV": 0.38}, "unpaired_electrons": {"+1": 1, "0": 0, "-1": null, "-2": null, "-3": 1}, "capture_of_a_carrier": {"charge_before": -1, "captures": "hole", "zero_phonon_line_eV": 1.23, "relaxation_energy_eV": 0.07, "mean_phonon_energy_meV": null, "huang_rhys_factor": null, "classical_barrier_to_nonradiative_capture_eV": null, "emission_peak_if_radiative_eV": 1.17, "emission_width_at_300_K_eV": 0.14}}, "structure": {"cell": {"a": 4.431, "b": 5.401, "c": 3.379}, "sites": [["Fe", "2a", 0, 0, 0], ["S", "4g", 0.201, 0.3778, 0]], "relaxed_in": "r²SCAN", "starting_structure": "a measured one from the Crystallography Open Database"}, "ground_state": {"method": "r²SCAN", "program": "our DFT code", "energy_above_hull_meV_per_atom": 0, "magnetic_order": "none"}, "notes_on_the_results": {"notes": ["Aligned by the mean electrostatic potential, HSE06's valence-band top lies 0.66 eV below r²SCAN's, and its conduction-band bottom 0.28 eV above r²SCAN's, whose gap is 1.30 eV with the supercell's settings. Unless it is said below, a deep level stays put while those edges move, so its depth changes by that edge's shift.", "At a charge of 0, its nearest S (at first 2.22 Å away) moves about 0.25 Å inwards, and its 3 nearest Fe (at first 2.24 Å away) move about 0.05 Å outwards. At a charge of −1, with one unpaired electron and 70% of the atoms' spin on three Fe, its nearest S (at first 2.22 Å away) moves about 0.2 Å inwards, and its 3 nearest Fe (at first 2.24 Å away) move about 0.05 Å outwards. At a charge of +1, with one unpaired electron and 56% of the atoms' spin on one Fe, its nearest S (at first 2.22 Å away) moves about 0.25 Å inwards, and its 3 nearest Fe (at first 2.24 Å away) move about 0.05 Å outwards. At a charge of −2, with two unpaired electrons and 78% of the atoms' spin on three Fe, its nearest S (at first 2.22 Å away) moves about 0.2 Å inwards, and its 3 nearest Fe (at first 2.24 Å away) move about 0.05 Å outwards. At a charge of −3, with one unpaired electron and 65% of the atoms' spin on two Fe, its nearest S (at first 2.22 Å away) moves about 0.15 Å inwards, and its 3 nearest Fe (at first 2.24 Å away) move about 0.1 Å outwards.", "At a charge of −1 the defect can capture a hole from the valence-band top, which frees 1.23 eV. The atoms then move, by 0.7 amu^½ Å in mass-weighted distance, and give 0.07 eV to phonons, so the emission peaks at 1.17 eV. They relax too little within the cell for the phonons' energy to be told from noise, but by a classical estimate the band is 0.14 eV wide at half its height at 300 K. As it came, that energy is 35 meV, for a Huang–Rhys factor of 1.9, which is only for information. The two states' parabolas cross 5.2 eV up, which is the classical barrier to capture without light. Any error in HSE06's gap passes into these energies. With so little relaxation the barrier can't be told from noise either. In our tests in GaN, this method's emission peaks were 0.15 to 0.9 eV too low.", "The spin isn't settled, since with three unpaired electrons the charge of −1 lies only about 0.11 eV higher than with one; and with no unpaired electrons the charge of −2 lies only about 0.14 eV higher than with two. That near the conduction-band bottom, and at so high a charge, (−2/−3) may not lie in the gap at all, given the error of the correction for the cell's size.", "With the Fermi level at the valence-band top, the formation energy is 3.23 eV at a charge of +2. By these runs that charge is never stable, and in a larger cell the defect may not keep it.", "At a charge of −4, where it isn't stable, the last carriers may be the band's own, which only so small a cell holds near the defect. The size correction reaches 2.2 eV, so the energy at a charge of −4 is less sure. Each charge's spin was chosen at a k-point that splits degenerate levels, and in PBEsol unless another came close there, so a higher one may be the true one. HSE06 may make the gap of a non-magnetic compound of Fe far too wide, as it does pyrite's by over 1 eV, so levels may lie nearer one edge or both than is given. The edges' error also passes into the formation energies of charged states, and of those with a shallow or localised carrier."]}, "run_times": {"this_property": ["Our DFT code, r²SCAN single point (6 atoms, 120 k-points): 3 s on 4 vCPUs (Intel Xeon 6975P-C).", "Our DFT code, HSE06 single point with band energies (6 atoms, 250 k-points, bands at 10 k-points): 1.9 min on 16 vCPUs (Intel Xeon).", "Our DFT code, r²SCAN single point with band energies (6 atoms, 324 k-points, bands at 4 k-points): 12 s on 4 vCPUs (AMD EPYC 7R43).", "Our DFT code, r²SCAN DFPT Γ-point phonons, permittivity and Born charges with their ground state (6 atoms, 200 k-points, further k-points of its own for the field's response): 47 s on 4 vCPUs (Intel Xeon Platinum 8275CL).", "pydefect, finite-size charge corrections, 30 runs: 2 to 4 s each on 4 vCPUs, summing to 70 s.", "Its runs, timed or not, include those on the perfect crystal, and any on an element, but not those behind its hull of competing phases."]}}